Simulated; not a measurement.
{"formula": "Ce2AgBr8", "space_group": "C2/m", "property": "one free layer's structure and bands, and the energy to peel it off the crystal", "method": {"name": "r²SCAN+rVV10", "program": "dft", "known_error": "Layers with moments or a Hubbard U are all but untested against measurement, and in our tests of r²SCAN+rVV10 on others its exfoliation energies lay within the wide scatter of measurements for three crystals and 35% under the one measurement for a fourth, and of gapless layers only graphene has been compared, whose work function it put 0.3 eV too low."}, "notes": ["The layer's values leave out spin–orbit coupling.", "The free layer keeps the order of spins that it has within the crystal, and no other was tried.", "Without a Hubbard U, r²SCAN can turn an insulating oxide or halide with moments into a metal, so the real layer may have a gap.", "With f moments and little or no gap, the free layer can settle with other f orbitals filled than the crystal has, which isn't checked directly, and which probably made an exfoliation energy about 75% too large in one test.", "The shortest contact between the crystal's layers is Br–Br.", "The layer was relaxed with about 14 Å of vacuum between its images, keeping its symmetry, and wasn't tested for distortions or unstable vibrations. Its cell is converged to about 0.3% by its stress, with any steps made between relaxations in fixed cells.", "The space group and the ground state are the bulk crystal's, as are the sizes of the errors in the later notes, though their warnings about the method hold for the layer too.", "The remaining notes are on the crystal's structure and ground state.", "r²SCAN leaves the 4f electron of trivalent Ce at the Fermi level, which can make an insulator a metal. A partly filled 4f shell has several states in r²SCAN, and a calculation can end in one that is up to 0.1 eV per atom above the lowest.", "Without a U, r²SCAN+rVV10 can turn an insulating oxide or halide with moments into a metal.", "r²SCAN+rVV10 can give a metal moments that are too large, or that the real one lacks, and can choose the wrong order."], "caution": "The crystal's structure or ground state is in some doubt; see the notes after the results.", "structure": {"free_layer": {"layer_group_in_its_standard_setting": "p-1", "cell": {"a": 4.073, "b": 13.019, "gamma": 99.15}, "columns": ["element", "x", "y", "height_Å", "moment_within_its_sphere_μB"], "atoms": [["Ag", 0.0, 0.0, 0.0, 0.19], ["Ce", 0.3451, 0.6834, -0.025, -0.82], ["Ce", 0.6549, 0.3166, 0.025, -0.82], ["Br", 0.1551, 0.3162, -2.036, 0.03], ["Br", 0.9073, 0.803, -1.587, 0.01], ["Br", 0.7705, 0.5411, -1.353, 0.01], ["Br", 0.5444, 0.0963, -1.282, 0.16], ["Br", 0.4556, 0.9037, 1.282, 0.16], ["Br", 0.2295, 0.4589, 1.353, 0.01], ["Br", 0.0927, 0.197, 1.587, 0.01], ["Br", 0.8449, 0.6838, 2.036, 0.03]], "relaxed_in": "r²SCAN+rVV10"}, "bulk_crystal": {"cell": {"a": 19.344, "b": 4.111, "c": 8.221, "beta": 87.75}, "sites": [["Ag", "2a", 0, 0, 0], ["Ce", "4i", 0.3342, 0, 0.6971], ["Br", "4i", 0.0946, 0, 0.4908], ["Br", "4i", 0.159, 0, 0.0376], ["Br", "4i", 0.2798, 0, 0.3334], ["Br", "4i", 0.4885, 0, 0.7901]], "relaxed_in": "r²SCAN+rVV10", "starting_structure": "a calculated one from the Alexandria database"}}, "values": {"exfoliation_energy_meV_per_Å2": 13.5, "exfoliation_energy_meV_per_atom": 65, "layer_band_gap_eV": 0.0, "layer_gap_of_one_spin_eV": 1.72, "layer_work_function_eV": 6.3, "layer_magnetic_order": "ferromagnetic", "layer_net_moment_μB_per_formula_unit": 1.0, "layer_thickness_between_outermost_nuclei_Å": 4.07, "layer_strain_when_freed_percent": {"least": -1.0, "greatest": -0.6}, "layer_spacing_in_the_crystal_Å": 6.14, "shortest_contact_between_layers_Å": 3.66}, "ground_state": {"method": "r²SCAN+rVV10", "program": "dft", "energy_above_hull_meV_per_atom": 17, "magnetic_order": "ferromagnetic", "kind_of_order_is_decided_in_this_method": false}, "notes_on_the_results": {"notes": ["The layer's bands touch or nearly do, so in this method any gap is under 0.05 eV.", "Those are one spin's bands, and the other spin has a gap.", "The remaining notes are on the crystal's structure and ground state.", "The magnetic order is undecided, since the lowest states are too close to rank with confidence.", "The ground state's Fermi level lies about 0.2 eV below a gap of about 0.6 eV, with 1 hole between them for every 11 atoms."]}, "run_times": {"this_property": ["r²SCAN+rVV10 single point, 12 runs (11 atoms, spin-polarised): from 31 s (70 k-points, cell with vacuum) to 3.4 min (770 k-points) on 16 vCPUs, summing to 21 min.", "r²SCAN+rVV10 relaxation in a fixed cell, 5 runs (11 atoms, 70 k-points, spin-polarised, cell with vacuum): from 54 s to 65 s (both of those: 4 steps) on 16 vCPUs (AMD EPYC), summing to 4.8 min.", "r²SCAN+rVV10 single point with band energies, 2 runs (11 atoms, 70 k-points, spin-polarised, cell with vacuum): 46 s (bands at 30 k-points) and 50 s (bands at 132 k-points) on 16 vCPUs (AMD EPYC).", "Together these used 7.2 vCPU-hours."]}}